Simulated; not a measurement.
{"formula": "RbCuSb2Se4·H2O", "space_group": "Pnma", "property": "band gap", "method": {"name": "HSE06, without phonons or spin–orbit coupling, but for the values that name the coupling", "program": "dft", "known_error": "In our tests on 80 compounds of Cu or Ag, HSE06 missed the measured gap by 0.35 eV on average, and was usually too narrow."}, "notes": ["The change that spin–orbit coupling makes to the gap is from HSE06 made self-consistent with it."], "values": {"band_gap_eV": 1.0, "gap_type": "direct", "valence_top_at": "Γ", "conduction_bottom_at": "Γ", "least_direct_gap_eV": 1.0, "band_gap_with_spin_orbit_eV": 0.94, "least_direct_gap_with_spin_orbit_eV": 0.94}, "structure": {"cell": {"a": 11.113, "b": 4.08, "c": 21.543}, "sites": [["Rb", "4c", 0.1405, 0.25, 0.0805], ["Cu", "4c", 0.0964, 0.25, 0.2761], ["Sb", "4c", 0.1245, 0.25, 0.7625], ["Sb", "4c", 0.4628, 0.25, 0.9196], ["O", "4c", 0.0785, 0.25, 0.947], ["H", "8d", 0.1164, 0.0669, 0.9255], ["Se", "4c", 0.1426, 0.25, 0.5039], ["Se", "4c", 0.2922, 0.25, 0.3364], ["Se", "4c", 0.4011, 0.25, 0.7097], ["Se", "4c", 0.4281, 0.25, 0.1506]], "relaxed_in": "r²SCAN", "starting_structure": "a calculated one from the Materials Project"}, "ground_state": {"method": "r²SCAN", "program": "dft", "energy_above_hull_meV_per_atom": 12, "band_gap_eV": 0.42, "band_gap_with_spin_orbit_eV": 0.38, "magnetic_order": "none"}, "run_times": {"this_property": ["HSE06 single point with band energies (44 atoms, 6 k-points, bands at 3 k-points): 56 s on 32 vCPUs (Intel Xeon).", "HSE06 single point, 2 runs (44 atoms, 6 k-points): 30 to 33 s each on 32 vCPUs (AMD EPYC).", "HSE06+SOC single point (44 atoms, 6 k-points): 8.0 min on 32 vCPUs (Intel Xeon).", "Together these used 5.3 vCPU-hours."]}}